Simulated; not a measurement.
{"formula": "C5H5N9O6", "space_group": "P-1", "property": "band gap", "method": {"name": "HSE06, without phonons or spin–orbit coupling, but for the values that name the coupling", "program": "dft", "known_error": ""}, "notes": ["HSE06's band edges were sought on its k-mesh, at points where the ground state's bands lie at or near their edges, and where its own levels pointed to a narrower gap. So a place that symmetry doesn't fix is usually taken from those bands, and is only rough.", "Coordinates of k are in the reciprocal axes of the conventional cell."], "values": {"band_gap_eV": 3.64, "gap_type": "indirect, but nearly direct", "valence_top_at": "near k = (0.46, 0.29, −0.29)", "conduction_bottom_at": "zone-boundary point k = (−0.5, 0.5, 0.5)", "least_direct_gap_eV": 3.65, "least_direct_gap_at": "zone-boundary point k = (−0.5, 0.5, 0.5)", "band_gap_with_spin_orbit_eV": 3.64}, "structure": {"cell": {"a": 5.214, "b": 8.981, "c": 12.194, "alpha": 109.22, "beta": 99.37, "gamma": 102.85}, "sites": [["C", "2i", 0.0464, 0.4201, 0.1898], ["C", "2i", 0.0592, 0.704, 0.7709], ["C", "2i", 0.1151, 0.2133, 0.4796], ["C", "2i", 0.3166, 0.1725, 0.4231], ["C", "2i", 0.3207, 0.7757, 0.8472], ["H", "2i", 0.0253, 0.8337, 0.0939], ["H", "2i", 0.1069, 0.3598, 0.911], ["H", "2i", 0.1664, 0.1985, 0.8134], ["H", "2i", 0.3133, 0.2608, 0.9601], ["H", "2i", 0.4819, 0.1277, 0.4496], ["O", "2i", 0.1123, 0.7566, 0.3728], ["O", "2i", 0.2084, 0.1255, 0.631], ["O", "2i", 0.2624, 0.0336, 0.066], ["O", "2i", 0.3746, 0.6141, 0.1678], ["O", "2i", 0.4435, 0.0085, 0.8085], ["O", "2i", 0.4773, 0.5243, 0.3096], ["N", "2i", 0.0475, 0.7331, 0.5838], ["N", "2i", 0.0575, 0.257, 0.3237], ["N", "2i", 0.0666, 0.1944, 0.5865], ["N", "2i", 0.1378, 0.2458, 0.8977], ["N", "2i", 0.1403, 0.5764, 0.8988], ["N", "2i", 0.2758, 0.2016, 0.3233], ["N", "2i", 0.3175, 0.5282, 0.2255], ["N", "2i", 0.3664, 0.6963, 0.9213], ["N", "2i", 0.4873, 0.0743, 0.1366]], "relaxed_in": "r²SCAN+rVV10", "starting_structure": "a measured one from the Crystallography Open Database"}, "ground_state": {"method": "r²SCAN+rVV10", "program": "dft", "energy_above_hull_meV_per_atom": 607, "band_gap_eV": 2.71, "magnetic_order": "none"}, "notes_on_the_results": {"notes": ["At their nearest, the two edges' k-points lie 0.17 Å⁻¹ apart.", "Spin–orbit coupling doesn't change the gap in r²SCAN on this structure, and so is taken not to change HSE06's."]}, "run_times": {"this_property": ["HSE06 single point with band energies (50 atoms, 24 k-points, bands at 7 k-points): 71 s on 32 vCPUs (Intel Xeon).", "r²SCAN single point, 2 runs (50 atoms): 15 s (24 k-points) and 40 s (84 k-points) on 16 vCPUs (Intel Xeon).", "r²SCAN single point with band energies, 3 runs (50 atoms, 24 k-points): from 7 s (bands at 15 k-points) to 53 s (bands at 70 k-points) on 16 vCPUs, summing to 92 s.", "r²SCAN+SOC single point with band energies (50 atoms, 24 k-points, with a search for the band edges over many further k-points): 33 s on 16 vCPUs (Intel Xeon).", "Together these used 86 vCPU-minutes.", "Of these, the runs added for a study of the band edges with spin–orbit coupling (methods run: r²SCAN, r²SCAN+SOC) used 48 vCPU-minutes.", "A calculation may also rest on runs that weren't added for it."]}}